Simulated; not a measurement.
{"material": "Cr(110) on LaScO₃(001) (orthorhombic perovskite structure)", "family": "metal films on oxides and halides", "design": {"metal": "Cr(110)", "substrate": "LaScO3(001)"}, "interface": "Cr(110) on LaScO₃(001) (orthorhombic perovskite structure)", "metal_structure": "bcc", "model": "A clean film on a clean face, at 0 K. It is strained to a common cell with at least six of its atoms to a layer, and never to a smaller one or a multiple of that, even where the two lattices match, so it usually meets the face at many different sites. The work of adhesion is the work to part them, or twice the metal's surface energy if that is less. The contact angle follows from it by the Young–Dupré equation.", "method": "r²SCAN+rVV10 with PAW at 450 eV, in our DFT code. The learned potential PET-MAD searched for the face's reconstruction and the film's placing, and DFT relaxed the lowest that it found, with the ceramic's lower half held and the film's outer layers rigid. There is no dipole correction. Each material's crystal and surface energy, and an insulator's band edges, were calculated once beforehand, and aren't among this design's timed runs.", "check_against_measurements": {"summary": "The work of adhesion was compared with published wetting, mostly read at second hand (Harding 1970, Ogino 1973, Li 1992, Gladkikh 2015, and others). Nearly all is of liquid drops, whose works were divided by 0.78, the median ratio of the liquids' measured tensions to the calculated surface energies. On 46 pairs, changes were 0.73 J/m² off, against 0.84 for predicting none, but changes of substrate alone were no better than predicting none, and Fe, Co and Ni on silica came out about 1 J/m² too low. So the least change is supported only for a change of metal. A single contact angle, fitted to all pairs, does better, at 0.60. Pairs that reacted in the laboratory were left out, though some are allowed here, such as Ti on MgO. The angle was not scored, and the height and the barrier are unchecked. Three pairs that were found later, on Y₂O₃ and BaTiO₃, were missed by 0.4 to 0.6 J/m², and leave those figures nearly as they are. Only 16 of the listed crystals were compared, so the rest are unchecked, as are films of Sb, Bi and compounds.", "properties": {"work of adhesion": {"bar": "missed, with an error in a change of 0.73 J/m² where at most 0.45 was allowed, and 73% of signs right where 80% were needed", "least_change_taken_as_resolved": "0.8 J/m²"}}, "failed": {"a work of adhesion's change between two substrates": "an error in a change of 0.68 J/m², against a bar of 0.45 and 0.60 for predicting no change"}}, "warnings": ["This method makes chromium far too magnetic, with 2.4 to 2.8 μB inside test films and a lattice constant of 2.945 Å in our DFT code, and 2.7 μB and 2.950 Å for the crystal in VASP, against a measured 0.62 μB and 2.884 Å (as quoted by Harris-Lee et al. 2021, arXiv:2103.02532). Held nonmagnetic, in cells of other strains, its surface energy was a quarter higher, and its work to part about 0.1 J/m² higher on three oxides and 1.0 higher on one nitride. So its values needn't be real chromium's.", "The pair was screened for reactions by a potential with no spin, which can miss this metal's."], "work_of_adhesion_J_per_m2": 2.06, "work_to_part_J_per_m2": 2.06, "work_to_part_before_sides_relax_J_per_m2": 3.1, "work_to_part_by_PET_MAD_J_per_m2": 2.0, "given_back_as_sides_relax_J_per_m2": {"film": 0.09, "ceramic": 0.95}, "contact_angle_degrees": 110, "metal_surface_energy_J_per_m2": 3.13, "ceramic_surface_energy_mean_of_both_faces_J_per_m2": 1.52, "first_layer_above_highest_ceramic_atom_angstrom": 1.47, "first_layer_to_nearest_ceramic_atom": {"Cr–O": {"least_angstrom": 2.02, "mean_angstrom": 2.29, "film_atoms": 8, "film_atoms_near_the_least": 7, "near_means_within_angstrom": 0.35}, "Cr–La": {"least_angstrom": 3.04, "mean_angstrom": 3.34, "film_atoms": 8, "film_atoms_near_the_least": 4, "near_means_within_angstrom": 0.35}, "Cr–Sc": {"least_angstrom": 2.78, "mean_angstrom": 3.27, "film_atoms": 8, "film_atoms_near_the_least": 4, "near_means_within_angstrom": 0.35}}, "in_the_top_angstrom_of_a_cell_of_the_bare_face": "3 O, 2 La and 2 Sc", "area_angstrom2": 46.6, "film_principal_strains": [-0.0194, -0.031], "angle_as_laid_between_film_shortest_in_plane_bond_and_face_shortest_repeat_degrees": 54.4, "k_mesh": [5, 3, 1], "electron_barrier_with_HSE06_edges_eV": 1.24, "ceramic_HSE06_gap_on_its_mesh_eV": 5.86, "barrier_range_over_the_middle_atoms_eV": 0.44, "barrier_definition": "The bulk's HSE06 conduction edge, lined up on the electrostatic potential at the slab's middle atoms, less the slab's r²SCAN+rVV10 Fermi level. The range is the span of those atoms' line-ups. That span is between single sites of a thin, relaxed slab, and isn't the mean's error. In 173 test designs the innermost atoms alone moved the mean by at most about 0.25 eV.", "bulk_HSE06_and_r2SCAN_edges_seconds_on_16_CPUs": 309, "crystals": ["LaScO₃ is indexed in Pnma, with a = 5.776 Å, b = 8.071 Å, c = 5.665 Å, as DFT relaxed it. It started from the Crystallography Open Database's entry 1532823, which PET-MAD relaxed first."], "structure_relaxed_by_PET_MAD": {"cell_angstrom": [[5.776, 0.0, 0.0], [0.0, 8.071, 0.0], [0.0, 0.0, 29.054]], "elements": ["O", "O", "O", "La", "Sc", "Sc", "La", "O", "O", "O", "O", "O", "O", "La", "Sc", "Sc", "La", "O", "O", "O", "O", "O", "O", "La", "Sc", "Sc", "La", "O", "O", "O", "O", "O", "O", "La", "Sc", "Sc", "La", "O", "O", "O", "Cr", "Cr", "Cr", "Cr", "Cr", "Cr", "Cr", "Cr", "Cr", "Cr", "Cr", "Cr", "Cr", "Cr", "Cr", "Cr", "Cr", "Cr", "Cr", "Cr", "Cr", "Cr", "Cr", "Cr", "Cr", "Cr", "Cr", "Cr", "Cr", "Cr", "Cr", "Cr"], "positions_angstrom": [[3.713, 4.114, 5.5], [3.713, 8.003, 5.502], [0.271, 2.022, 5.806], [2.697, 6.058, 6.321], [5.529, 0.083, 6.372], [5.529, 3.96, 6.371], [2.684, 2.023, 6.149], [0.149, 6.058, 6.53], [1.631, 3.757, 7.514], [1.63, 0.295, 7.516], [4.666, 3.684, 8.126], [4.666, 0.357, 8.128], [3.124, 6.056, 8.607], [0.253, 2.021, 9.157], [2.876, 8.07, 9.166], [2.877, 4.042, 9.165], [5.584, 6.056, 9.18], [2.703, 2.02, 9.693], [1.18, 4.453, 10.339], [1.18, 7.654, 10.339], [4.04, 4.42, 10.901], [4.04, 7.689, 10.896], [5.554, 2.022, 11.552], [2.658, 6.057, 11.939], [5.757, 8.06, 12.005], [5.761, 4.048, 12.0], [3.082, 2.01, 12.034], [0.21, 6.058, 12.457], [1.684, 3.573, 13.259], [1.674, 0.473, 13.265], [4.594, 3.772, 13.763], [4.557, 0.304, 13.742], [2.652, 6.062, 14.332], [6.013, 2.0, 14.72], [2.942, -0.024, 14.948], [2.955, 4.079, 14.906], [5.889, 6.02, 14.816], [2.851, 2.047, 15.65], [0.957, 4.091, 16.107], [0.973, 8.038, 16.117], [5.268, 3.404, 17.484], [5.147, 7.449, 17.447], [8.058, 3.264, 17.414], [7.963, 7.305, 17.564], [6.732, 5.337, 17.657], [6.608, 1.259, 17.657], [3.819, 5.475, 17.57], [3.768, 1.432, 17.416], [5.215, 5.394, 19.462], [5.237, 1.346, 19.46], [8.115, 5.336, 19.481], [8.131, 1.343, 19.447], [6.667, 3.344, 19.49], [6.676, 7.374, 19.521], [3.777, 3.349, 19.458], [3.776, 7.428, 19.481], [5.221, 3.356, 21.472], [5.221, 7.392, 21.472], [8.109, 3.356, 21.472], [8.109, 7.392, 21.472], [6.665, 5.374, 21.472], [6.665, 1.338, 21.472], [3.777, 5.374, 21.472], [3.777, 1.338, 21.472], [5.221, 5.374, 23.554], [5.221, 1.338, 23.554], [8.109, 5.374, 23.554], [8.109, 1.338, 23.554], [6.665, 3.356, 23.554], [6.665, 7.392, 23.554], [3.777, 3.356, 23.554], [3.777, 7.392, 23.554]]}, "structure_relaxed_by_DFT": {"cell_angstrom": [[5.776, 0.0, 0.0], [0.0, 8.071, 0.0], [0.0, 0.0, 29.054]], "elements": ["O", "O", "O", "La", "Sc", "Sc", "La", "O", "O", "O", "O", "O", "O", "La", "Sc", "Sc", "La", "O", "O", "O", "O", "O", "O", "La", "Sc", "Sc", "La", "O", "O", "O", "O", "O", "O", "La", "Sc", "Sc", "La", "O", "O", "O", "Cr", "Cr", "Cr", "Cr", "Cr", "Cr", "Cr", "Cr", "Cr", "Cr", "Cr", "Cr", "Cr", "Cr", "Cr", "Cr", "Cr", "Cr", "Cr", "Cr", "Cr", "Cr", "Cr", "Cr", "Cr", "Cr", "Cr", "Cr", "Cr", "Cr", "Cr", "Cr"], "positions_angstrom": [[3.713, 4.114, 5.5], [3.713, 8.003, 5.502], [0.271, 2.022, 5.806], [2.697, 6.058, 6.321], [5.529, 0.083, 6.372], [5.529, 3.96, 6.371], [2.684, 2.023, 6.149], [0.149, 6.058, 6.53], [1.631, 3.757, 7.514], [1.63, 0.295, 7.516], [4.666, 3.684, 8.126], [4.666, 0.357, 8.128], [3.124, 6.056, 8.607], [0.253, 2.021, 9.157], [2.876, 8.07, 9.166], [2.877, 4.042, 9.165], [5.584, 6.056, 9.18], [2.703, 2.02, 9.693], [1.18, 4.453, 10.339], [1.18, 7.654, 10.339], [4.051, 4.437, 10.866], [4.048, 7.686, 10.87], [5.573, 2.024, 11.516], [2.657, 6.062, 11.941], [5.755, 8.069, 12.015], [5.755, 4.05, 12.009], [3.096, 2.017, 12.062], [0.183, 6.061, 12.465], [1.683, 3.587, 13.226], [1.677, 0.469, 13.235], [4.566, 3.759, 13.721], [4.551, 0.32, 13.717], [2.655, 6.072, 14.28], [6.019, 2.008, 14.763], [2.908, -0.01, 14.914], [2.91, 4.083, 14.873], [5.87, 6.041, 14.835], [2.844, 2.063, 15.584], [0.971, 4.125, 16.058], [1.022, 8.042, 16.081], [5.271, 3.329, 17.505], [5.194, 7.344, 17.5], [8.06, 3.261, 17.451], [8.003, 7.275, 17.574], [6.688, 5.313, 17.69], [6.614, 1.256, 17.674], [3.785, 5.354, 17.571], [3.72, 1.319, 17.453], [5.207, 5.326, 19.676], [5.192, 1.291, 19.656], [8.112, 5.302, 19.678], [8.103, 1.292, 19.66], [6.652, 3.286, 19.688], [6.651, 7.33, 19.708], [3.766, 3.298, 19.637], [3.765, 7.355, 19.646], [5.209, 3.304, 21.779], [5.209, 7.339, 21.779], [8.097, 3.304, 21.779], [8.097, 7.339, 21.779], [6.653, 5.321, 21.779], [6.653, 1.286, 21.779], [3.765, 5.321, 21.779], [3.765, 1.286, 21.779], [5.209, 5.321, 23.862], [5.209, 1.286, 23.862], [8.097, 5.321, 23.862], [8.097, 1.286, 23.862], [6.653, 3.304, 23.862], [6.653, 7.339, 23.862], [3.765, 3.304, 23.862], [3.765, 7.339, 23.862]]}, "notes_on_the_results": {"warnings": ["The ceramic's top, from which the height is taken, is at its highest O, and 0.39 Å above the bare face's. Of the atoms in its outer 1 Å, 3 of 3 O have risen by 0.20 to 0.39 Å and 1 of 2 La has sunk by 0.26 Å. The rest have kept their heights within 0.1 Å."]}, "run_times": ["search of a film's placings with PET-MAD (72 atoms): 46 s on 16 vCPUs (Intel Xeon).", "r²SCAN+rVV10 relaxation of a slab in our DFT code, 5 runs (32 to 72 atoms): 45 to 646 s each on 16 vCPUs (AMD EPYC).", "r²SCAN+rVV10 levels of a slab in our DFT code (72 atoms): 143 s on 16 vCPUs (AMD EPYC)."]}